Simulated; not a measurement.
{"formula": "Sc4Ir7Si6", "space_group": "Im-3m", "property": "electron–phonon coupling and superconductivity", "method": {"name": "Harmonic phonons and their coupling to the electrons by linear response in r²SCAN, without spin–orbit coupling, and then the isotropic Eliashberg equations, with an assumed μ* of 0.13, the conventional value (arXiv:cond-mat/9604124), which we take at the phonons' root mean square energy", "program": "dft", "known_error": "In our tests on 39 superconductors it gave 0.3 to 5.5 times the measured transition temperature, and typically 1.3 times, on 20 its λ was typically 1.5 times the value inferred from experiment, and a few metals that hardly superconduct, or don't, got transitions of up to 12 K."}, "notes": ["The mesh of phonons stands for a supercell 14 Å wide. The electrons' smearing of 0.4 eV, with which the phonons were calculated, can hide a weak charge-density wave. For the sums over the Fermi surface, the phonons and their coupling were interpolated onto a much denser mesh.", "Spin–orbit coupling is left out, which may matter with Ir.", "A transition temperature of zero means that none was found down to 0.1 K."], "structure": {"cell": {"a": 8.023}, "sites": [["Sc", "8c", 0.25, 0.25, 0.25], ["Ir", "2a", 0, 0, 0], ["Ir", "12d", 0.25, 0, 0.5], ["Si", "12e", 0.3181, 0, 0]], "relaxed_in": "r²SCAN", "starting_structure": "a calculated one from the Materials Project"}, "values": {"electron_phonon_coupling_lambda": 0.28, "lambda_by_the_element_that_moves": {"Sc": 0.07, "Ir": 0.14, "Si": 0.07}, "three_lowest_branches_share_of_lambda_percent": 8, "most_strongly_coupled_share_of_the_zone_that_gives_half_of_lambda_percent": 46, "superconducting_temperature_K": 0.0, "superconducting_temperature_at_other_mu_star_K": {"0.10": 0, "0.16": 0}, "superconducting_temperature_anisotropic_K": 0.0, "sommerfeld_coefficient_with_phonon_enhancement_mJ_per_K2_per_mol_of_formula_units": 18, "states_of_both_spins_at_fermi_level_per_eV_per_atom": 0.36, "plasma_energy_eV": 2.7, "root_mean_square_fermi_speed_1e6_m_per_s": 0.34, "coupling_weighted_logarithmic_mean_phonon_energy_meV": 20, "coupling_weighted_root_mean_square_phonon_energy_meV": 26, "lambda_times_mean_square_phonon_energy_meV2": 190, "phonon_energy_below_which_half_of_lambda_lies_meV": 19, "highest_phonon_energy_meV": 50}, "ground_state": {"method": "r²SCAN", "program": "dft", "energy_above_hull_meV_per_atom": 0, "magnetic_order": "none"}, "notes_on_the_results": {"notes": ["With an eighth of the points on the mesh for the Fermi surface, λ comes out within 1%. The full mesh's density of states is within 3% of the converged one. The phonons' own mesh wasn't refined."]}, "run_times": {"this_property": ["r²SCAN single point, 2 runs (17 atoms): 8 s (32 k-points) and 16 s (7×7×7 k-mesh) on 4 vCPUs (AMD EPYC).", "r²SCAN relaxation (17 atoms, 6×6×6 k-mesh, 3 steps): 9 s on 16 vCPUs (AMD EPYC).", "r²SCAN DFPT electron–phonon coupling with its ground state, Boltzmann resistivity and Eliashberg equations (17 atoms, 4×4×4 k-mesh, 2×2×2 q-mesh, 12×12×12 fine k- and q-mesh): 9.8 min on 60 vCPUs (AMD EPYC).", "Together these used 9.8 vCPU-hours."]}}